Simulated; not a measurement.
{"formula": "Pd2Pt4Sb", "space_group": "P1", "property": "plasma frequency and Fermi velocity", "method": {"name": "r²SCAN", "program": "The DFT code and BoltzTraP2 26.3.1", "known_error": "In our tests on 28 metals, its plasma frequencies missed the measured ones by 13% in the median and were mostly too high, most of all in the magnets Fe and FeSn, at 1.7 and 2.6 times the measured."}, "notes": ["BoltzTraP2 interpolated the bands from 11254 irreducible k-points. The sums over the Fermi surface are at 300 K, without spin–orbit coupling. The plasma frequency is Drude's, unscreened. All electrons are taken to have one mean free path λ, which isn't calculated. Correlations that make electrons heavier are left out."], "structure": {"cell": {"a": 5.705, "b": 6.208, "c": 7.44, "alpha": 103.37, "beta": 111.91, "gamma": 103.62}, "sites": [["Pd", "1a", 0, 0, 0], ["Pd", "1a", 0.0734, 0.5668, 0.8701], ["Pd", "1a", 0.3507, 0.8439, 0.2925], ["Pd", "1a", 0.8481, 0.8548, 0.2779], ["Pt", "1a", 0.1432, 0.14, 0.7075], ["Pt", "1a", 0.2907, 0.2883, 0.4213], ["Pt", "1a", 0.4945, 0.9947, 0.0006], ["Pt", "1a", 0.5689, 0.5657, 0.8496], ["Pt", "1a", 0.6419, 0.1375, 0.7131], ["Pt", "1a", 0.7356, 0.7174, 0.5784], ["Pt", "1a", 0.7873, 0.2764, 0.4347], ["Pt", "1a", 0.908, 0.4194, 0.1446], ["Sb", "1a", 0.2161, 0.7127, 0.5795], ["Sb", "1a", 0.422, 0.4247, 0.137]], "relaxed_in": "r²SCAN", "starting_structure": "a calculated one from the Alexandria database"}, "values": {"plasma_frequency_eV": 2.7, "rms_fermi_velocity_1e5_m_per_s": 2.33, "resistivity_times_mean_free_path_1e-16_ohm_m2": 18.4, "lowest_plasma_frequency_eV": 2.32, "highest_plasma_frequency_eV": 3.08, "resistivity_times_mean_free_path_along_best_axis_1e-16_ohm_m2": 15.5, "resistivity_times_mean_free_path_along_worst_axis_1e-16_ohm_m2": 22.4}, "ground_state": {"method": "r²SCAN", "program": "dft", "energy_above_hull_meV_per_atom": 59, "magnetic_order": "none"}, "notes_on_the_results": {"notes": ["The plasma frequency is 3.08 eV at 7° from [101], 2.64 at 3° from [1−1−1] and 2.32 at 14° from [110], with a root mean square of 2.70. On their own k-mesh, these sums have 0.82 states per eV and atom at the Fermi level.", "The resistivity times λ is 15.5 × 10⁻¹⁶ Ω m² at 8° from [101], 18.4 at 10° from [1−1−1] and 22.4 at 17° from [110], with a harmonic mean of 18.4."]}, "run_times": {"this_property": ["r²SCAN single point with band energies, 28 runs (14 atoms, 245 k-points): from 45 s (bands at 320 k-points) to 5.7 min (bands at 750 k-points) on 16 vCPUs, summing to 72 min.", "BoltzTraP2, band interpolation and Boltzmann transport, 3 runs (14 atoms, 10 bands): from 4 s (170 irreducible k-points) to 11 s (1,321 irreducible k-points) on 4 vCPUs (AMD EPYC), summing to 20 s.", "BoltzTraP2, band interpolation and Boltzmann transport, 2 runs (14 atoms, 10 bands): 35 s (3,865 irreducible k-points) and 6.6 min (11,254 irreducible k-points) on 32 vCPUs.", "Together these used 23 vCPU-hours."]}}